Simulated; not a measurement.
{"formula": "AuAlSe2", "space_group": "Ibam", "property": "point defect", "of": {"defect": "interstitial H"}, "method": {"name": "HSE06 supercell at one k-point, with the atoms held where r²SCAN+rVV10 left them after a search in PBEsol, and corrected for its size", "program": "VASP 6.6.1, with our DFT code for the band gap and the permittivities, and pydefect 0.10.1 for the correction", "known_error": "Hydrogen's levels were 0.09 eV from measured ones on average in eight semiconductors."}, "notes": ["Charges from +1 to −1 were calculated, in a supercell of 48 atoms whose images lie 11.3 Å apart. There, at one mean-value k-point, away from Γ, VASP relaxed eleven defect structures with PBEsol, and then, with r²SCAN+rVV10, the best at each charge that the defect held. A relaxation stops, often at its first step in the second functional, once it is predicted to gain under 4 meV more in the first or 8 meV in the second, and that gain is counted. One that runs out of steps may have up to 50 meV left. The size correction (after Kumagai and Oba) uses a static permittivity of 5.9 to 9.5 by axis.", "Only its likeliest places were calculated, so a lower one may have been missed. Only the nearest neighbours are listed, so longer bonds may be left out.", "The remaining notes are on the crystal's structure and ground state.", "The gap in r²SCAN+rVV10 is typically 20 to 30% too narrow, by our tests.", "With spin–orbit coupling a gap in r²SCAN+rVV10 is usually too narrow, so it needn't be nearer the real one than the gap without."], "caution": "The crystal's structure or ground state is in some doubt; see the notes after the results.", "values": {"host_band_gap_eV": 2.03, "stable_charges": [1, -1], "further_charges_may_be_stable": true, "transition_levels": [{"charges": "+1/-1", "above_valence_band_eV": 0.86, "below_conduction_band_eV": 1.18}]}, "structure": {"cell": {"a": 6.598, "b": 9.407, "c": 6.189}, "sites": [["Au", "4c", 0, 0, 0], ["Al", "4b", 0.5, 0, 0.25], ["Se", "8j", 0.1911, 0.3551, 0]], "relaxed_in": "r²SCAN+rVV10", "starting_structure": "a guess, made by putting other elements into another crystal's structure, and relaxing or resizing it with learned potentials"}, "ground_state": {"method": "r²SCAN+rVV10", "program": "our DFT code", "energy_above_hull_meV_per_atom": 1, "magnetic_order": "none"}, "notes_on_the_results": {"notes": ["VASP then ran HSE06 on four of the defect's structures and on the perfect cell, with the atoms held. Those are the states that were stable in r²SCAN or might become so, and the hybrid hasn't tested any other charge. The valence-band top is the perfect cell's highest level, moved by r²SCAN's step from its k-point to the true top, and the gap of 2.0 eV is HSE06's by our DFT code. These values leave out spin–orbit coupling, which narrows the ground state's gap by 0.13 eV.", "As the Fermi level rises through the gap, the defect's charge goes from +1 to −1. (+1/−1) lies 0.86 eV above the valence-band top and 1.18 eV below the conduction-band bottom. It takes more than one electron at once, but there the charge 0 lies 0.04 eV higher, so near that a negative U isn't shown.", "Counting from the valence-band top, the study from r²SCAN+rVV10's energies, in the same gap, has (+1/−1) at 0.91 eV.", "At a charge of +1, it has 2 Au at 1.75 Å. At a charge of −1, it has 2 Al at 1.78 Å.", "The remaining notes are on the crystal's structure and ground state.", "Only estimates put some other structures of this formula higher, so one may still be lower. They rest partly on a stored DFT result in our DFT code's r²SCAN+D4, shifted by a fit to the scale of our DFT code's r²SCAN+rVV10, and partly on a structure that a learned potential relaxed, and DFT didn't."]}, "run_times": {"this_property": ["Our DFT code, r²SCAN single point, 2 runs (8 atoms): 5 s (48 k-points) and 9 s (192 k-points) on 4 vCPUs (AMD EPYC).", "Our DFT code, r²SCAN single point with band energies, 5 runs (8 atoms, 48 k-points): from 5 s (bands at 7 k-points) to 16 s (bands at 76 k-points) on 4 vCPUs (AMD EPYC), summing to 38 s.", "Our DFT code, HSE06 single point with band energies (8 atoms, 48 k-points, bands at 2 k-points): 20 s on 16 vCPUs (AMD EPYC).", "Our DFT code, r²SCAN single point with band energies (8 atoms, 5×5×5 k-mesh, bands at 4 k-points): 9 s on 4 vCPUs (Intel Xeon).", "Our DFT code, r²SCAN DFPT Γ-point phonons, permittivity and Born charges with their ground state (8 atoms, 72 k-points, further k-points of its own for the field's response): 40 s on 16 vCPUs (Intel Xeon).", "pydefect, finite-size charge corrections, 21 runs: 2 to 4 s each on 4 vCPUs (Intel Xeon), summing to 62 s.", "Its runs, timed or not, include those on the perfect crystal, and the semilocal search for the defect's structures."]}}